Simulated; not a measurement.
{"formula": "Sr2PtRuO6", "space_group": "C2/m", "property": "magnetic ground state among collinear orders", "method": {"name": "r²SCAN", "program": "dft", "known_error": "On oxides and halides that come out as metals without a U in our tests, it told rightly whether a magnet has a net moment or is an antiferromagnet in 25 of 44, and gave moments to 32 of 38 that have no magnetic order. Its competing phases and elements may have used one too. Put on one zero, their energies agreed within 0.13 meV per atom in nine of ten, but about one magnetic run in fifty ended in another state."}, "notes": ["The moments are spins alone, and a site's is that within a sphere whose radius is about 0.4 of its atom's shortest bond. That holds only a third to three quarters of a 4d or 5d ion's spin.", "A label such as O1 counts that element's sites, in the structure's order.", "The values with spin–orbit coupling rest on a further run, with no atom moved and the spins started along c. All the others leave it out.", "The polarisation is averaged over about 0.1 eV.", "Without a U, r²SCAN can turn an insulating oxide or halide with moments into a metal.", "The magnetic orders were compared without spin–orbit coupling, which is strong on Ru, and can change which is lowest.", "r²SCAN can give a metal moments that are too large, or that the real one lacks, and can choose the wrong order."], "caution": "Some of these results are doubtful; see the notes after them.", "values": {"magnetic_order": "ferrimagnetic", "kind_of_order_is_decided_in_this_method": false, "net_moment_μB_per_formula_unit": 2.0, "magnetisation_T": 0.17, "site_moments_μB": {"Pt": -0.3, "Ru": 1.37, "O1": 0.25}, "spin_polarisation_at_fermi_level_percent": 99, "whole_band_gap_of_the_insulating_spin_eV": 0.78, "with_spin_orbit": {"sizes_of_spin_moments_μB": {"Pt": 0.26, "Ru": 1.37, "O": {"from": 0.01, "to": 0.25}}, "net_spin_moment_μB_per_formula_unit": 2.08}, "without_it_on_the_same_k_points": {"sizes_of_spin_moments_μB": {"Pt": 0.3, "Ru": 1.37, "O": {"from": 0.02, "to": 0.25}}, "net_spin_moment_μB_per_formula_unit": 2.0}, "list_of_orders": [{"order": "spins opposed in none of the Ru–Ru pairs at 4.94 Å, none at 5.37 Å and half at 6.03 Å", "energy_meV_per_magnetic_atom": 0.0}, {"order": "parallel spins on Ru with Pt opposed", "energy_meV_per_magnetic_atom": 0}, {"order": "spins opposed in none of the Ru–Ru pairs at 4.94 Å, none at 5.37 Å and all at 6.03 Å", "energy_meV_per_magnetic_atom": 0.3}, {"order": "spins opposed in none of the Ru–Ru pairs at 4.94 Å, all at 5.37 Å and half at 6.03 Å", "energy_meV_per_magnetic_atom": 41}, {"order": "spins opposed in all of the Ru–Ru pairs at 4.94 Å, none at 5.37 Å and none at 6.03 Å", "energy_meV_per_magnetic_atom": 61}]}, "structure": {"cell": {"a": 10.792, "b": 5.365, "c": 4.941, "beta": 108.81}, "sites": [["Sr", "4i", 0.2308, 0, 0.7129], ["Pt", "2a", 0, 0, 0], ["Ru", "2d", 0, 0.5, 0.5], ["O", "4i", 0.3267, 0, 0.2339], ["O", "8j", 0.0708, 0.2475, 0.2984]], "relaxed_in": "r²SCAN", "starting_structure": "a calculated one from the Alexandria database"}, "ground_state": {"method": "r²SCAN", "program": "dft", "energy_above_hull_meV_per_atom": 57}, "notes_on_the_results": {"notes": ["By their coarse meshes of k-points, the list's energies can be several meV off.", "The magnetic order is undecided, since the lowest states are too close to rank with confidence. The values are for one of them.", "This is the lowest state found from 11 collinear starts. The list's distances and energies, per Ru, are from rougher runs with fewer k-points, on the structure relaxed from parallel spins. The best other state turns over less often than the simplest orders do, as with two layers up and two down. Against parallel spins, one of the simplest lies at +33 meV per Ru with the full k-points, and any that had only a rougher run may lie lower. The list leaves out further states, from +63 up.", "It is a half-metal, with its gap in the minority spin."]}}